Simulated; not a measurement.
{"formula": "ZnInF3", "space_group": "Pm-3m", "property": "relaxed structure and formation energy", "method": {"name": "r²SCAN", "program": "dft", "known_error": "On oxides and halides in our tests, it missed measured formation enthalpies by 0.07 eV per atom and volumes by 1% on average. Its competing phases and elements may have used any of our builds. Put on one zero, their energies agreed within 0.13 meV per atom in nine of ten, but about one magnetic run in fifty ended in another state."}, "notes": ["A learned potential took the relaxation's first steps, and DFT finished it. No distortion of lower symmetry was looked for, except any that an order of spins or orbitals brings, so the crystal may be unstable against one.", "The hull is built from a list of measured and predicted phases of these elements, in the same method. Most of those were relaxed by a learned potential and then loosely by DFT, which in a few left the potential's cell as it was.", "The formation energy is relative to hcp Zn, tetragonal In and F₂ molecules.", "Our list of phases has no other structure of this formula, so none was compared.", "The gap of a halide in r²SCAN is typically 25 to 35% too narrow, by our tests."], "values": {"formation_energy_eV_per_atom": -2.236, "energy_above_hull_meV_per_atom": 68, "cohesive_energy_eV_per_atom": 3.54, "band_gap_eV": 2.98, "gap_is_direct": false, "least_direct_gap_eV": 3.28, "density_g_per_cm3": 5.65, "volume_Å3_per_atom": 13.95, "magnetic_order": "none", "dimensions_of_bonding": 3, "is_polar": false, "nearest_neighbours_Å": {"Zn–F": 2.06, "In–F": 2.91}, "neighbours": {"Zn": "6 F at 2.06 Å [ZnF₆ octahedron]", "In": "12 F at 2.91 Å [InF₁₂ cuboctahedron]", "F": "2 Zn at 2.06 Å (180° apart) and 4 In at 2.91 Å"}, "shortest_distances_of_other_pairs_Å": {"Zn–In": 3.56}, "lowest_mixture_of_other_formulas": [{"formula": "ZnF2", "space_group": "P4_2/mnm", "share_of_atoms": 0.6, "formation_energy_eV_per_atom": -2.591, "structure_is_from": "the Materials Project"}, {"formula": "InF2", "space_group": "C2/c", "share_of_atoms": 0.3, "formation_energy_eV_per_atom": -2.498, "structure_is_from": "Alexandria"}, {"formula": "In", "share_of_atoms": 0.1}], "energy_above_that_mixture_meV_per_atom": 68}, "structure": {"cell": {"a": 4.116}, "sites": [["Zn", "1a", 0, 0, 0], ["In", "1b", 0.5, 0.5, 0.5], ["F", "3d", 0.5, 0, 0]], "relaxed_in": "r²SCAN", "before_relaxation": {"source": "a calculated one from the Alexandria database", "space_group": "Pm-3m", "cell": {"a": 4.189}, "sites": [["Zn", "1a", 0, 0, 0], ["In", "1b", 0.5, 0.5, 0.5], ["F", "3d", 0.5, 0, 0]]}}, "notes_on_the_results": {"notes": ["Through its 6 F, Zn shares faces with 8 In, and corners with 6 Zn (Zn–F–Zn 180°). Through its 12 F, In shares faces with 8 Zn and 6 In, and corners with 12 In.", "The relaxed crystal is itself among the listed phases, one built by analogy with a form of TlZnF₃.", "No moments survive from a start with parallel spins.", "The band gap is indirect, from M to X. The least direct gap lies at X."]}, "run_times": {"relaxation_and_ground_state": ["The learned potential PET-MAD, first guess at the structure, which DFT may not use (5 atoms): 9 s on 4 vCPUs (Intel Xeon).", "r²SCAN single point (5 atoms, 128 k-points, spin-polarised): 6 s on 4 vCPUs (AMD EPYC).", "r²SCAN relaxation, 2 runs (5 atoms): 6 s (128 k-points, 4 steps) and 6 s (9×9×9 k-mesh, 2 steps) on 4 vCPUs (AMD EPYC).", "r²SCAN single point with band energies, 3 runs (5 atoms, 128 k-points): from 4 s (bands at 7 k-points) to 5 s (bands at 21 k-points) on 4 vCPUs, summing to 14 s.", "Together these used 2.7 vCPU-minutes."]}}